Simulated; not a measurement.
{"formula": "BaMg(CO3)2", "space_group": "R-3", "property": "point defect", "of": {"defect": "interstitial Mg"}, "method": {"name": "r²SCAN supercell at one k-point, searched from several starting structures in PBEsol, corrected for its size, and set against HSE06's band edges", "program": "VASP 6.6.1, with our DFT code for the band edges and the permittivity, and pydefect 0.10.1 for the correction"}, "notes": ["Charges from +2 to −2 were calculated, in a supercell of 60 atoms whose images lie 9.5 Å apart. There, at one mean-value k-point, away from Γ, VASP relaxed eleven defect structures with PBEsol, and then, with r²SCAN, the best at each charge that the defect held. A relaxation stops, often at its first step in the second functional, once it is predicted to gain under 4 meV more in the first or 8 meV in the second, and that gain is counted. One that runs out of steps may have up to 50 meV left. The size correction (after Kumagai and Oba) uses a static permittivity of 9.2 to 12.8 by axis.", "Only its likeliest places were calculated, so a lower one may have been missed. Only the nearest neighbours are listed, so longer bonds may be left out.", "The remaining notes are on the crystal's structure and ground state.", "The gap in r²SCAN is typically 20 to 30% too narrow, by our tests."], "caution": "Some of these results are doubtful; see the notes after them.", "structure": {"cell": {"a": 5.031, "c": 16.669}, "sites": [["Ba", "3a", 0, 0, 0], ["Mg", "3b", 0, 0, 0.5], ["C", "6c", 0, 0, 0.2395], ["O", "18f", 0.0408, 0.4908, 0.9083]], "relaxed_in": "r²SCAN", "starting_structure": "a calculated one from the Alexandria database"}, "values": {"stable_charges": null, "transition_levels": null, "formation_energy_with_fermi_level_at_valence_band_top_eV": null, "formation_energy_with_fermi_level_in_mid_gap_eV": null}, "ground_state": {"method": "r²SCAN", "program": "our DFT code", "energy_above_hull_meV_per_atom": 2, "magnetic_order": "none"}, "notes_on_the_results": {"notes": ["The band edges are HSE06's, by our DFT code, 6.3 eV apart. Aligned by the mean electrostatic potential, HSE06's valence-band top lies 0.90 eV below r²SCAN's, and its conduction-band bottom 0.45 eV above r²SCAN's, whose gap is 4.90 eV with the supercell's settings. Unless it is said below, a deep level stays put while those edges move, so its depth changes by that edge's shift.", "The defect's levels aren't settled, since at a charge of −2 the whole cell rearranged. Started from the same rearrangement, the perfect supercell gains nothing that matters in PBEsol, so the rearrangement is the defect's own, and reaches too far for this cell.", "The study goes on without counting those runs of the defect, so none of the numbers below is settled. As the Fermi level rises through the gap, the defect's charge goes from +2 to +1, then 0, then −1, then −2. (+2/+1) lies 3.35 eV above the valence-band top and 2.90 eV below the conduction-band bottom. (+1/0) lies 4.02 eV above the valence-band top and 2.23 eV below the conduction-band bottom. (0/−1) lies 5.31 eV above the valence-band top and 0.95 eV below the conduction-band bottom. (−1/−2) lies 5.83 eV above the valence-band top and 0.43 eV below the conduction-band bottom.", "At a charge of +2, it has 5 O at 1.90 to 2.07 Å and 1 C at 2.25 Å, and one O atom has moved 1.2 Å away from it. At a charge of +1, with one unpaired electron and 61% of the atoms' spin on one C, it has 6 O at 2.00 to 2.16 Å and 1 C at 2.14 Å. At a charge of 0, it has 6 O at 2.01 to 2.09 Å and 1 C at 2.22 Å. At a charge of −1, with one unpaired electron and 55% of the atoms' spin on one C, it has 6 O at 2.02 to 2.11 Å and 1 C at 2.23 Å. At a charge of −2, it has 6 O at 1.98 to 2.16 Å and 1 C at 2.25 Å.", "Formation energy, not settled: 4.39 eV with the Fermi level in mid-gap (−1.87 eV at the valence-band top and 4.13 eV at the conduction-band bottom), under the conditions of growth that favour the defect most, with a chemical potential, counted from the element at 0 K, of −3.39 eV for Mg, in equilibrium with elemental C, solid MgCO₃ from the Materials Project and solid MgO from the Materials Project. Under the conditions that favour it least, it costs 2.47 eV more. Where the energy is below zero, the defect would form until it had moved the Fermi level. These energies put the crystal 2 meV per atom above its competing phases of other formulas, which is within the functional's error, so it is taken as level with them, which narrows the chemical potentials' range or fixes them.", "At a charge of +1 the defect can capture a hole from the valence-band top, which frees 3.35 eV. Its luminescence isn't settled, since its levels aren't, so these numbers are only for information. The atoms then move, by 8.9 amu^½ Å in mass-weighted distance, and give 2.41 eV to phonons, so the emission peaks at 0.94 eV. Of that relaxation, 0.35 eV is the correction for the cell's size, mostly for the ions' polarisation beyond it. The motion and its forces are only those within the cell. By the forces that set off that motion, the phonons' mean energy is 90 meV, and so the Huang–Rhys factor is 27. That makes the band 1.10 eV wide at half its height in the cold, and 1.13 eV at 300 K. The two states' parabolas cross 0.09 eV up, which is the classical barrier to capture without light. Any error in HSE06's gap passes into these energies.", "At a charge of −2 at least one starting structure didn't settle, or rearranged the whole cell, and is left out. At a charge of −1 or −2 the defect has more electrons than its kind usually holds. The extra electrons may be trapped on the host's atoms beside it, and no run shows whether they would be lower if trapped far away.", "These further numbers aren't settled. Another state at a charge of −2 isn't counted, since the whole cell rearranged. If it is counted, then by r²SCAN's own states, at +2, +1, 0, −1 and −2, (−1/−2) lies 0.43 eV below the conduction-band bottom.", "Another form of this crystal is 1 meV per atom lower, so this one may be unstable to a distortion that this supercell can't hold."], "on_the_method": {"known_error": "This sort of defect wasn't checked systematically, but donors' levels deeper than 0.1 eV were 0.4 eV from measured ones on average, and anion vacancies' 0.6 eV; formation energies were 0.5 eV off for Schottky and Frenkel pairs, nearly all in halides, and a like calculation of neutral oxygen vacancies was 0.8 eV off."}}, "run_times": {"this_property": ["Our DFT code, r²SCAN single point, 2 runs (10 atoms): 4 s (81 k-points) and 7 s (320 k-points) on 4 vCPUs (Intel Xeon).", "Our DFT code, HSE06 single point (10 atoms, 50 k-points): 8 s on 16 vCPUs (AMD EPYC).", "Our DFT code, r²SCAN single point with band energies (10 atoms, 196 k-points, bands at 4 k-points): 7 s on 4 vCPUs (Intel Xeon).", "Our DFT code, r²SCAN DFPT Γ-point phonons, permittivity and Born charges with their ground state (10 atoms, 81 k-points, further k-points of its own for the field's response): 10 s on 16 vCPUs (AMD EPYC).", "pydefect, finite-size charge corrections, 16 runs: 2 to 3 s each on 4 vCPUs (AMD EPYC), summing to 39 s.", "Its runs, timed or not, include those on the perfect crystal, and any on an element, but not those behind its hull of competing phases."]}}